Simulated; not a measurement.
{"formula": "CaSb3O4Br3", "space_group": "I4mm", "property": "electric field gradients and quadrupole couplings", "method": {"name": "r²SCAN+rVV10", "program": "dft", "known_error": "In our tests on 74 crystals, 83 quadrupole couplings of various elements lay typically 10% from the measured ones, and within 25% four times in five, though small ones can be far off."}, "notes": ["The gradients are for atoms at rest. Vzz is the tensor's principal value of largest size. A coupling is the size of eQVzz/h, for the isotope's tabulated quadrupole moment Q (Stone, IAEA, INDC(NDS)-0833, 2021). A site's number counts its element's sites in the structure's order.", "Spin–orbit coupling is left out, which can move the gradients at and beside Sb. In our tests it moved some heavy elements' by next to nothing, and Bi's in Bi₂Se₃ by over half.", "The remaining notes are on the crystal's structure and ground state.", "The gap in r²SCAN+rVV10 is typically 20 to 30% too narrow, by our tests."], "structure": {"cell": {"a": 3.795, "c": 29.187}, "sites": [["Ca", "2a", 0, 0, 0], ["Sb", "2a", 0, 0, 0.2756], ["Sb", "2a", 0, 0, 0.4215], ["Sb", "2a", 0, 0, 0.6926], ["O", "4b", 0, 0.5, 0.2354], ["O", "4b", 0, 0.5, 0.4524], ["Br", "2a", 0, 0, 0.1419], ["Br", "2a", 0, 0, 0.5505], ["Br", "2a", 0, 0, 0.8313]], "relaxed_in": "r²SCAN+rVV10", "starting_structure": "a calculated one, made by putting other elements into a structure from the Materials Project or the Crystallography Open Database and relaxing it with the learned potential PET-OMat"}, "values": {"sites": {"Ca": {"Vzz_1e21_V_per_m2": 0.44, "asymmetry": 0.0, "isotope": "43Ca", "quadrupole_coupling_size_MHz": 0.435, "highest_NQR_line_MHz": 0.093}, "Sb1": {"Vzz_1e21_V_per_m2": -10.5, "asymmetry": 0.0, "isotope": "121Sb", "quadrupole_coupling_size_MHz": 138, "highest_NQR_line_MHz": 41.5}, "Sb2": {"Vzz_1e21_V_per_m2": -21.7, "asymmetry": 0.0, "isotope": "121Sb", "quadrupole_coupling_size_MHz": 285, "highest_NQR_line_MHz": 85.5}, "Sb3": {"Vzz_1e21_V_per_m2": -6.71, "asymmetry": 0.0, "isotope": "121Sb", "quadrupole_coupling_size_MHz": 88.1, "highest_NQR_line_MHz": 26.4}, "O1": {"Vzz_1e21_V_per_m2": 0.94, "asymmetry": 0.57, "isotope": "17O", "quadrupole_coupling_size_MHz": 0.579, "highest_NQR_line_MHz": 0.165}, "O2": {"Vzz_1e21_V_per_m2": 9.6, "asymmetry": 0.75, "isotope": "17O", "quadrupole_coupling_size_MHz": 5.94, "highest_NQR_line_MHz": 1.64}, "Br1": {"Vzz_1e21_V_per_m2": -6.02, "asymmetry": 0.0, "Vzz_axis": "along c", "isotope": "79Br", "quadrupole_coupling_size_MHz": 44.9, "highest_NQR_line_MHz": 22.5}, "Br2": {"Vzz_1e21_V_per_m2": -1.14, "asymmetry": 0.0, "Vzz_axis": "along c", "isotope": "79Br", "quadrupole_coupling_size_MHz": 8.5, "highest_NQR_line_MHz": 4.25}, "Br3": {"Vzz_1e21_V_per_m2": -0.06, "asymmetry": 0.0, "Vzz_axis": "along c", "isotope": "79Br", "quadrupole_coupling_size_MHz": 0.448, "highest_NQR_line_MHz": 0.224}}}, "ground_state": {"method": "r²SCAN+rVV10", "program": "dft", "energy_above_hull_meV_per_atom": 36, "magnetic_order": "none"}, "notes_on_the_results": {"notes": ["By Löwdin's projections, Br1's p orbital along the axis of Vzz holds 1.83 electrons, and the two across it 1.76 each on average; Br2's p orbital along the axis of Vzz holds 1.86 electrons, and the two across it 1.83 each on average; Br3's p orbital along the axis of Vzz holds 1.83 electrons, and the two across it 1.80 each on average. These counts move charge from anions to cations, so they compare only between sites with like neighbours, and to about 0.03 electron. In our tests an imbalance of under 0.2 electron followed the gradient poorly."]}, "run_times": {"this_property": ["r²SCAN+rVV10 single point with electric field gradients (11 atoms, 200 k-points): 11 s on 4 vCPUs (AMD EPYC).", "r²SCAN+rVV10 single point (11 atoms, 200 k-points): 32 s on 4 vCPUs (Intel Xeon).", "Together these used 2.9 vCPU-minutes."]}}